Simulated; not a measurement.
{"formula": "BaSn(PO4)2", "space_group": "P-3", "property": "lattice thermal conductivity", "of": {"temperature_K": 300}, "method": {"name": "the phonons' Boltzmann equation with three-phonon, four-phonon and isotope scattering, and wave-like tunnelling between branches, on forces from r²SCAN", "program": "The DFT code, phono3py 4.13 and FourPhonon 1.3, with our own scripts for the force constants", "known_error": "In our test of r²SCAN near 300 K on 44 crystals that are bonded in three dimensions, it lay typically 13% above single crystals' measured values and 50% above polycrystals', and one in ten was off by a factor of 2."}, "notes": ["The crystal is taken as perfectly ordered, and any mixing of its elements on one kind of site, as in a solid solution, would usually lower the conductivity, and greatly if their masses differ widely.", "The conductivity is a mean over directions, for the perfect lattice as it is at 0 K, whether or not that survives to this temperature.", "The force constants were fitted to the forces in 118 randomly displaced supercells, with Born charges found by perturbation theory with r²SCAN.", "The strongest bonds set the cubic forces' share, which says little of a loosely held atom.", "The carriers' medians are weighted by the heat that each mode carries, and that of the free path needn't be the product of the other two. These medians follow whichever modes still carry the heat, so more scattering can raise them.", "Branches are counted from the lowest at each wavevector.", "The phonons' mesh has 847 wavevectors, and a listed mode's share of the heat is that of all its equivalent wavevectors together. The modes nearest Γ also stand for the longer waves that the mesh misses, so their shares, and those of the lowest frequencies, depend on the mesh. The four-phonon rates are sampled at random, so the lifetime and share of a mode that is scattered mostly that way can be far off.", "Tunnelling between branches is in the conductivity, and is left out of the shares of the heat and of the medians.", "An element's sites are numbered in the order in which the structure lists them.", "Wavevectors q are in the reciprocal axes of the conventional cell.", "The values leave out spin–orbit coupling.", "The remaining notes are on the crystal's structure and ground state.", "The gap in r²SCAN is typically 20 to 30% too narrow, by our tests."], "values": {"conductivity_W_per_m_K": 2.4, "conductivity_by_axis_W_per_m_K": {"a": 2.8, "b": 2.8, "c": 1.5}, "isotopically_pure_conductivity_W_per_m_K": 2.4, "conductivity_in_100_nm_grains_W_per_m_K": 1.9, "conductivity_by_axis_within_one_100_nm_grain_W_per_m_K": {"a": 2.3, "b": 2.3, "c": 1.2}, "frequency_below_which_heat_is_carried_in_100_nm_grains_cm-1": {"50%": 73, "90%": 271}, "percent_of_heat_by_the_lowest_three_branches_in_100_nm_grains": 54, "lattice_thermal_diffusivity_mm2_per_s": 1.2, "isochoric_heat_capacity_MJ_per_m3_K": 2.03, "heat_carriers": {"median_free_path_nm": 10, "median_speed_km_per_s": 2.4, "median_lifetime_ps": 4.3, "percent_of_heat_capacity_that_carries_half_the_heat": 1.3}, "frequency_below_which_heat_is_carried_cm-1": {"50%": 60, "90%": 238}, "percent_of_heat_by_frequency_cm-1": {"0 to 50": 43, "50 to 100": 26, "100 to 150": 16, "150 to 200": 4, "200 to 250": 2, "250 to 300": 3, "300 to 350": 1, "350 to 400": 1, "over 400": 4}, "percent_of_heat_by_branch": {"1": 17, "2": 21, "3": 25, "4": 4, "5": 8, "6": 5, "7 to 36": 20}, "modes_that_carry_the_most_heat": [{"branch": 3, "at": "q = (1/11, 0, 0)", "equivalent_wavevectors": 6, "frequency_cm-1": 37, "speed_km_per_s": 5.0, "lifetime_ps": 22, "percent_of_heat": 8.9}, {"branch": 2, "at": "q = (1/11, 0, 0)", "equivalent_wavevectors": 6, "frequency_cm-1": 24, "speed_km_per_s": 3.1, "lifetime_ps": 42, "percent_of_heat": 6.5}, {"branch": 1, "at": "q = (1/11, 0, 0)", "equivalent_wavevectors": 6, "frequency_cm-1": 21, "speed_km_per_s": 3.0, "lifetime_ps": 17, "percent_of_heat": 2.4}, {"branch": 3, "at": "q = (1/11, 0, 1/7)", "equivalent_wavevectors": 6, "frequency_cm-1": 47, "speed_km_per_s": 4.7, "lifetime_ps": 7.7, "percent_of_heat": 2.2}, {"branch": 3, "at": "q = (0, 1/11, 1/7)", "equivalent_wavevectors": 6, "frequency_cm-1": 44, "speed_km_per_s": 4.4, "lifetime_ps": 7.9, "percent_of_heat": 2.0}, {"branch": 2, "at": "q = (0, 1/11, 1/7)", "equivalent_wavevectors": 6, "frequency_cm-1": 31, "speed_km_per_s": 3.0, "lifetime_ps": 17, "percent_of_heat": 2.0}, {"branch": 3, "at": "q = (0, 0, 1/7)", "equivalent_wavevectors": 2, "frequency_cm-1": 27, "speed_km_per_s": 4.3, "lifetime_ps": 20, "percent_of_heat": 1.8}, {"branch": 1, "at": "q = (0, 1/11, 1/7)", "equivalent_wavevectors": 6, "frequency_cm-1": 25, "speed_km_per_s": 2.5, "lifetime_ps": 21, "percent_of_heat": 1.8}], "heat_capacity_weighted_anharmonic_linewidth_percent_of_frequency": 3.0, "cubic_forces_at_classical_thermal_displacements_percent_of_harmonic": 13, "four_phonon_percent_of_heat_carrying_phonons_scattering": 17, "tunnelling_percent_of_conductivity": 11}, "structure": {"cell": {"a": 4.916, "c": 7.842}, "sites": [["Ba", "1a", 0, 0, 0], ["Sn", "1b", 0, 0, 0.5], ["P", "2d", "1/3", "2/3", 0.2745], ["O", "2d", "1/3", "2/3", 0.0816], ["O", "6g", 0.0606, 0.3497, 0.3386]], "relaxed_in": "r²SCAN", "starting_structure": "a calculated one from the Alexandria database"}, "ground_state": {"method": "r²SCAN", "program": "dft", "energy_above_hull_meV_per_atom": 0, "magnetic_order": "none"}, "notes_on_the_results": {"notes": ["The conductivity would be 22% higher without four-phonon scattering, and 1% lower in the relaxation-time approximation.", "Our own correction for the longest sound waves, which phono3py's mesh samples poorly, gives 12% of the conductivity.", "The grains' walls are taken to scatter every phonon. The conductivity in grains includes 0.25 W/(m K) of tunnelling, which was calculated again with the walls' scattering added to the modes' widths. The values by axis within one grain include tunnelling.", "Tunnelling isn't calculated again for the mean values without four-phonon scattering and with one isotope of each element, but is held at 0.25 W/(m K).", "By the fitted force constants, the lowest optical mode at Γ is 75 cm⁻¹, moving the atoms mostly perpendicular to c, with 65% of its kinetic energy on Ba, 16% on O (16% on O2) and 15% on Sn; and the lowest mode of the waves that double the cell, at A, is 56 cm⁻¹, moving the atoms mostly perpendicular to c, with 87% of its kinetic energy on Ba and 11% on O. A mode can be low because its atoms are heavy, so these shares needn't show which atom is held most loosely.", "A separate calculation of its harmonic spectrum, by frozen waves, found no imaginary mode at its own wavevectors."]}, "run_times": {"this_property": ["Drawing of randomly displaced supercells: 2 s on 4 vCPUs (AMD EPYC).", "r²SCAN single point, 74 runs: from 14 s (36 atoms, 6 k-points) to 34 s (48 atoms, 2×2×2 k-mesh) on 4 vCPUs (Intel Xeon), summing to 29 min.", "r²SCAN single point, 48 runs (60 atoms): from 7 s to 31 s (both of those: 6 k-points) on 16 vCPUs (Intel Xeon), summing to 11 min.", "r²SCAN DFPT permittivity and Born charges with their ground state (12 atoms, 75 k-points, further k-points of its own for the field's response): 18 s on 16 vCPUs (Intel Xeon).", "phono3py and FourPhonon, phonon Boltzmann transport with three-phonon scattering and randomly sampled four-phonon processes, after a fit of force constants to given forces (12 atoms, 847 three-phonon q-points): 7.7 min on 16 vCPUs (AMD EPYC).", "Together these used 7.0 vCPU-hours."]}}